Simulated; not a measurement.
{"material": "amorphous SiO₂/largely crystalline HfO₂ with an oxide layer of 50% Be and 50% In", "family": "dipole layers between amorphous silica and largely crystalline hafnia", "design": {"dopant": "Be", "codopant": "In", "share": 50}, "added_cations_1e14_per_cm2": {"Be": 3.63, "In": 3.63}, "method": "Learned potentials made this structure. NEP89 quenched the two films, and PET-MAD relaxed them, and then, with every mass set to 25 u, melted the middle of the stack at 5000 K, held it at 3200 K for 4.5 ps, cooled it to 1400 K in 9 ps and then to 100 K, and relaxed it. r²SCAN at 500 eV (PAW, Γ point, dipole correction) then relaxed it for up to 12 steps, towards 0.12 eV/Å. Atoms tagged 0 stayed where the potentials put them, and those tagged 2 moved as one body. The undoped stacks' and crystalline oxides' values were calculated beforehand in the DFT code, with the same PAW files. A threshold shift is the vacuum step of a blank, which is the same stack with a layer of HfO₂, less this stack's.", "check_against_measurements": "This method missed its check: for six elements, differences between mean shifts were 0.32 V off, where 0.25 was allowed and predicting no change gives 0.44. That supports a large change's direction, and not its size. The other quantities are unchecked. No measured shift was compared for Be. No measured shift was compared for In.", "limits": "There is no silicon channel, gate metal or fixed charge, and the layer was put at the interface by hand. The potentials have no explicit long-range electrostatics. PET-MAD's energies favour large dipoles more than r²SCAN's do, so it probably exaggerates differences between layers. The slab's free faces can set its gap. The melt's height is fixed by an assumed volume for each oxide, which the added thickness mostly repeats.", "note": "This is one small glass. Its step scatters from glass to glass by 0.6 to 1.2 V, depending on the layer, so only the mean of many is a prediction. A state's shares are as the DFT code divides it among the atoms, and another division would give other shares.", "zero_of_the_shifts": "The blank only adds HfO₂ to HfO₂, which should shift nothing, yet its vacuum step lies 0.26 ± 0.05 V from that of the stack with no layer, for an unknown cause. So the zero of these shifts is unsure by about that much, and those from the blank were mostly more negative than the measured ones. This layer's mean shift is negative from the blank and positive from the stack with no layer, so the calculation doesn't show which way it moves a threshold.", "threshold_shift_of_all_cells_V": {"mean": -0.078, "standard_error": 0.077, "cells": 125, "mean_from_the_stack_with_no_layer": 0.182}, "r2SCAN": {"vacuum_step_hafnia_less_silica_eV": -2.105, "slab_gap_eV": 3.529, "highest_filled_state_shares": {"O": 0.96, "Si": 0.03, "Hf": 0.0, "In": 0.0, "Be": 0.01}, "lowest_empty_state_shares": {"O": 0.55, "Si": 0.02, "Hf": 0.07, "In": 0.34, "Be": 0.03}, "threshold_shift_V": 1.015, "largest_force_left_eV_per_angstrom": 0.086, "dopants": {"Be": {"effective_coordination_number": 3.21, "oxygen_bond_angstrom": 1.587, "share_of_its_oxygens_on_Si": 0.31, "share_of_its_oxygens_on_Hf": 0.69}, "In": {"effective_coordination_number": 4.56, "oxygen_bond_angstrom": 2.131, "share_of_its_oxygens_on_Si": 0.19, "share_of_its_oxygens_on_Hf": 0.88}}, "Si_O_Si_bridges": 43, "oxygens_on_one_Si": 10, "O_O_bonds": 0}, "structure_from_the_learned_potentials": {"cell_angstrom": [10.5, 10.5, 28.0], "elements": "O O O Si O O Si Si O O O O O O Si O O Si Si O O O Si O O Si Si Si Si O O O Si Si O O O O O O O O O Si O Si O O O O O O Si Si Si O Si O Si O Si O O Si O Si Si O O O O O O O Hf Hf O O O Hf O O O Hf O Hf Hf O O O O Hf O Hf O O Hf O Hf O Hf O O Hf O Hf O O O O O O Hf O O O O Hf Hf Hf O O O O O Hf O Hf O O O Hf Hf Hf O O Hf O Hf O O O O O O In Be Be In O In O O In O O O Be Be O O O", "tags": "010101000100110001111001111100000010100001110011001100111000000011110011212111122111122221111111211112222122122221112211222111121211211221221121111111111111111111", "positions_angstrom": [[1.491, 1.993, 8.69], [1.833, 4.472, 9.832], [9.067, 2.102, 5.184], [5.709, 9.839, 10.83], [9.126, 8.83, 7.342], [1.557, 6.078, 14.298], [10.117, 4.784, 8.066], [3.852, 3.66, 6.353], [1.049, 8.034, 7.408], [4.906, 8.723, 10.008], [8.272, 7.332, 5.341], [5.706, 0.946, 7.911], [7.713, 1.869, 9.798], [0.469, 10.045, 9.001], [5.2, 6.271, 6.968], [8.322, 10.027, 5.146], [3.523, 3.583, 7.913], [0.912, 0.912, 9.751], [0.541, 4.723, 10.793], [0.734, 3.78, 12.081], [10.124, 8.482, 12.166], [2.605, 4.09, 5.441], [10.39, 8.672, 8.344], [0.149, 6.188, 11.452], [2.971, 5.487, 12.104], [8.745, 1.638, 11.088], [6.638, 6.45, 12.34], [7.414, 3.406, 13.115], [1.323, 4.971, 5.815], [8.034, 4.657, 5.538], [4.728, 7.453, 5.962], [4.507, 6.543, 8.415], [7.152, 0.854, 8.662], [3.943, 8.838, 6.258], [2.905, 7.296, 10.194], [4.949, 4.838, 6.263], [9.871, 4.646, 9.645], [9.481, 3.463, 7.362], [6.614, 1.457, 5.465], [8.233, 0.871, 7.443], [0.058, 4.29, 5.076], [6.915, 10.107, 9.743], [6.074, 2.55, 13.227], [3.931, 7.899, 9.073], [1.112, 4.947, 7.443], [1.286, 8.006, 5.796], [10.194, 1.722, 10.377], [3.578, 2.657, 10.228], [4.82, 10.1, 5.831], [6.773, 6.34, 7.229], [8.916, 0.372, 12.085], [9.789, 7.806, 9.598], [9.26, 3.594, 5.745], [5.319, 1.043, 6.321], [2.552, 3.203, 9.121], [3.353, 8.013, 12.687], [3.406, 1.494, 11.317], [9.29, 6.03, 7.426], [9.034, 8.709, 5.717], [0.013, 8.662, 5.068], [8.076, 6.075, 6.345], [2.578, 8.879, 5.407], [1.52, 6.485, 5.318], [8.101, 0.973, 5.82], [5.99, 9.299, 12.334], [3.675, 6.813, 11.569], [9.536, 7.362, 11.136], [2.049, 0.637, 10.918], [3.565, 8.89, 7.837], [4.25, 2.17, 5.925], [4.715, 0.589, 11.14], [6.97, 4.953, 12.822], [6.949, 5.341, 22.226], [7.736, 3.974, 19.233], [4.237, 5.578, 22.326], [4.852, 8.811, 18.74], [2.885, 1.388, 16.74], [0.348, 1.904, 20.181], [7.98, 7.03, 11.567], [4.354, 1.675, 22.365], [8.261, 0.226, 22.368], [5.588, 2.212, 16.248], [2.508, 3.814, 19.02], [2.654, 7.47, 16.977], [5.285, 6.509, 11.418], [7.018, 7.268, 21.539], [1.455, 3.534, 20.757], [5.315, 7.291, 22.759], [0.035, 3.458, 22.345], [6.35, 7.812, 17.91], [6.054, 7.067, 13.783], [2.176, 4.222, 13.386], [8.335, 3.406, 14.459], [9.652, 1.312, 18.308], [8.36, 1.237, 19.96], [3.811, 6.98, 18.609], [9.611, 9.049, 22.161], [1.213, 7.189, 18.999], [4.074, 4.989, 18.48], [8.101, 4.853, 16.85], [9.55, 3.478, 15.961], [8.078, 8.026, 22.932], [8.364, 6.151, 20.395], [9.227, 5.078, 21.92], [5.744, 1.925, 20.932], [4.722, 0.504, 16.486], [2.768, 2.085, 21.284], [4.947, 5.365, 20.511], [3.561, 9.283, 17.311], [2.383, 4.991, 21.763], [3.032, 10.467, 22.525], [8.536, 8.982, 20.45], [6.439, 3.847, 20.778], [5.326, 3.466, 18.927], [3.414, 9.503, 20.211], [10.321, 3.515, 18.056], [10.31, 6.738, 22.405], [4.226, 8.905, 21.995], [4.892, 8.889, 13.983], [7.511, 8.78, 16.711], [4.684, 3.626, 22.84], [5.545, 10.486, 22.486], [8.072, 3.265, 21.824], [0.732, 10.385, 18.949], [10.247, 5.508, 16.212], [9.196, 5.248, 18.651], [8.41, 2.965, 11.934], [9.438, 1.77, 21.702], [2.485, 5.385, 16.834], [0.259, 0.32, 22.313], [6.085, 9.642, 15.52], [6.64, 3.42, 17.392], [6.881, 0.085, 20.86], [10.425, 8.625, 18.373], [3.32, 2.276, 12.771], [2.93, 7.318, 22.221], [1.74, 0.189, 20.792], [3.627, 10.264, 14.745], [1.347, 6.796, 21.014], [5.852, 8.739, 20.592], [0.215, 1.566, 16.467], [0.099, 5.086, 20.312], [0.889, 8.765, 21.128], [8.966, 9.945, 17.609], [1.01, 8.647, 16.64], [1.286, 7.898, 13.37], [9.929, 9.954, 12.745], [4.646, 2.864, 13.489], [4.993, 5.723, 15.017], [5.338, 5.003, 16.895], [1.57, 0.104, 15.608], [0.618, 9.841, 13.906], [1.138, 3.722, 15.194], [1.812, 3.07, 17.152], [4.059, 4.09, 14.265], [3.915, 7.47, 15.382], [8.289, 7.516, 15.514], [8.936, 6.391, 16.311], [1.178, 5.346, 15.653], [5.746, 0.046, 18.282], [9.088, 7.134, 17.884], [8.272, 2.202, 17.097]]}, "structure_after_r2SCAN": {"cell_angstrom": [10.5, 10.5, 28.0], "elements": "O O O Si O O Si Si O O O O O O Si O O Si Si O O O Si O O Si Si Si Si O O O Si Si O O O O O O O O O Si O Si O O O O O O Si Si Si O Si O Si O Si O O Si O Si Si O O O O O O O Hf Hf O O O Hf O O O Hf O Hf Hf O O O O Hf O Hf O O Hf O Hf O Hf O O Hf O Hf O O O O O O Hf O O O O Hf Hf Hf O O O O O Hf O Hf O O O Hf Hf Hf O O Hf O Hf O O O O O O In Be Be In O In O O In O O O Be Be O O O", "tags": "010101000100110001111001111100000010100001110011001100111000000011110011212111122111122221111111211112222122122221112211222111121211211221221121111111111111111111", "positions_angstrom": [[1.491, 1.993, 8.69], [1.856, 4.474, 9.805], [9.067, 2.102, 5.184], [5.768, 9.809, 10.767], [9.126, 8.83, 7.342], [1.722, 6.028, 14.189], [10.117, 4.784, 8.066], [3.852, 3.66, 6.353], [1.049, 8.034, 7.408], [4.952, 8.692, 9.972], [8.272, 7.332, 5.341], [5.706, 0.946, 7.911], [7.702, 1.837, 9.829], [0.48, 10.036, 8.989], [5.2, 6.271, 6.968], [8.322, 10.027, 5.146], [3.523, 3.583, 7.913], [0.938, 0.891, 9.734], [0.574, 4.701, 10.775], [0.801, 3.74, 12.041], [10.153, 8.454, 12.151], [2.605, 4.09, 5.441], [10.39, 8.672, 8.344], [0.221, 6.169, 11.445], [3.103, 5.423, 11.999], [8.782, 1.612, 11.082], [6.71, 6.396, 12.266], [7.486, 3.362, 13.063], [1.323, 4.971, 5.815], [8.034, 4.657, 5.538], [4.728, 7.453, 5.962], [4.507, 6.543, 8.415], [7.152, 0.854, 8.662], [3.943, 8.838, 6.258], [2.922, 7.309, 10.189], [4.949, 4.838, 6.263], [9.887, 4.638, 9.649], [9.481, 3.463, 7.362], [6.614, 1.457, 5.465], [8.233, 0.871, 7.443], [0.058, 4.29, 5.076], [6.969, 10.057, 9.678], [6.18, 2.452, 13.153], [3.935, 7.9, 9.059], [1.112, 4.947, 7.443], [1.286, 8.006, 5.796], [10.213, 1.687, 10.353], [3.59, 2.649, 10.214], [4.82, 10.1, 5.831], [6.773, 6.34, 7.229], [8.964, 0.366, 12.104], [9.838, 7.779, 9.588], [9.26, 3.594, 5.745], [5.319, 1.043, 6.321], [2.558, 3.192, 9.112], [3.445, 7.966, 12.653], [3.459, 1.446, 11.258], [9.29, 6.03, 7.426], [9.034, 8.709, 5.717], [0.013, 8.662, 5.068], [8.076, 6.075, 6.345], [2.578, 8.879, 5.407], [1.52, 6.485, 5.318], [8.101, 0.973, 5.82], [6.087, 9.285, 12.259], [3.754, 6.792, 11.516], [9.598, 7.329, 11.119], [2.092, 0.604, 10.876], [3.565, 8.89, 7.837], [4.25, 2.17, 5.925], [4.772, 0.56, 11.046], [6.972, 4.892, 12.782], [7.236, 5.259, 22.049], [8.023, 3.91, 19.059], [4.524, 5.496, 22.149], [5.114, 8.711, 18.581], [3.112, 1.328, 16.679], [0.627, 1.837, 20.003], [8.053, 6.943, 11.5], [4.64, 1.594, 22.188], [8.548, 0.145, 22.191], [5.827, 2.134, 16.121], [2.781, 3.748, 18.859], [2.831, 7.409, 16.893], [5.363, 6.493, 11.348], [7.305, 7.187, 21.362], [1.742, 3.452, 20.58], [5.602, 7.209, 22.582], [0.322, 3.377, 22.168], [6.56, 7.725, 17.672], [6.181, 7.043, 13.701], [2.322, 4.155, 13.262], [8.421, 3.384, 14.395], [9.904, 1.247, 18.133], [8.634, 1.16, 19.793], [4.017, 6.896, 18.523], [9.898, 8.967, 21.984], [1.394, 7.095, 18.81], [4.342, 4.92, 18.334], [8.335, 4.813, 16.699], [9.765, 3.42, 15.798], [8.364, 7.945, 22.755], [8.651, 6.069, 20.218], [9.514, 4.996, 21.743], [6.031, 1.843, 20.755], [4.946, 0.451, 16.41], [3.054, 2.003, 21.107], [5.234, 5.284, 20.334], [3.79, 9.193, 17.198], [2.67, 4.909, 21.586], [3.319, 10.386, 22.348], [8.823, 8.9, 20.274], [6.726, 3.765, 20.601], [5.598, 3.394, 18.775], [3.678, 9.41, 20.05], [10.574, 3.453, 17.883], [10.597, 6.656, 22.228], [4.513, 8.823, 21.818], [5.026, 8.845, 13.911], [7.765, 8.678, 16.5], [4.971, 3.544, 22.663], [5.832, 10.404, 22.309], [8.359, 3.184, 21.647], [0.965, 10.302, 18.791], [10.48, 5.458, 16.125], [9.48, 5.198, 18.466], [8.499, 2.976, 11.884], [9.725, 1.688, 21.525], [2.718, 5.311, 16.685], [0.546, 0.239, 22.136], [6.273, 9.575, 15.405], [6.893, 3.368, 17.228], [7.168, 0.004, 20.683], [10.6, 8.567, 18.238], [3.405, 2.198, 12.726], [3.217, 7.237, 22.044], [2.027, 0.107, 20.615], [3.799, 10.243, 14.661], [1.634, 6.714, 20.837], [6.138, 8.658, 20.415], [0.444, 1.501, 16.303], [0.38, 5.001, 20.142], [1.176, 8.683, 20.951], [9.186, 9.883, 17.424], [1.211, 8.59, 16.509], [1.362, 7.856, 13.321], [10.012, 9.93, 12.712], [4.751, 2.776, 13.418], [5.119, 5.655, 14.883], [5.572, 4.937, 16.74], [1.787, 0.042, 15.497], [0.746, 9.823, 13.815], [1.322, 3.667, 15.062], [2.06, 3.037, 16.988], [4.185, 4.01, 14.181], [4.079, 7.408, 15.29], [8.524, 7.416, 15.289], [9.141, 6.309, 16.148], [1.39, 5.29, 15.533], [5.968, -0.014, 18.199], [9.268, 7.099, 17.694], [8.521, 2.148, 16.948]]}, "run_times": ["melt and quench of 2 cells with the learned potential PET-MAD, 64 runs (162 atoms): 2,107 to 5,176 s each on 4 vCPUs (AMD EPYC, Intel Xeon).", "r²SCAN relaxation, 128 runs (162 atoms): 114 to 849 s each on 16 vCPUs (AMD EPYC, Intel Xeon).", "HSE06 single point, 4 runs (162 atoms): 663 to 802 s each on 16 vCPUs (Intel Xeon)."]}